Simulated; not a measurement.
{"formula": "SrPd8Cu4", "space_group": "I4/mmm", "property": "plasma frequency and Fermi velocity", "method": {"name": "r²SCAN", "program": "The DFT code and BoltzTraP2 26.3.1", "known_error": "In our tests on 28 metals, its plasma frequencies missed the measured ones by 13% in the median and were mostly too high, most of all in the magnets Fe and FeSn, at 1.7 and 2.6 times the measured."}, "notes": ["BoltzTraP2 interpolated the bands from 714 irreducible k-points. The sums over the Fermi surface are at 300 K, without spin–orbit coupling. The plasma frequency is Drude's, unscreened. All electrons are taken to have one mean free path λ, which isn't calculated. Correlations that make electrons heavier are left out."], "values": {"plasma_frequency_eV": 3.56, "rms_fermi_velocity_1e5_m_per_s": 3.63, "resistivity_times_mean_free_path_1e-16_ohm_m2": 16.2, "lowest_plasma_frequency_eV": 3.54, "highest_plasma_frequency_eV": 3.6, "resistivity_times_mean_free_path_along_best_axis_1e-16_ohm_m2": 14.5, "resistivity_times_mean_free_path_along_worst_axis_1e-16_ohm_m2": 17.2}, "structure": {"cell": {"a": 8.937, "c": 4.966}, "sites": [["Sr", "2a", 0, 0, 0], ["Pd", "8i", 0.3513, 0, 0], ["Pd", "8j", 0.2777, 0.5, 0], ["Cu", "8f", 0.25, 0.25, 0.25]], "relaxed_in": "r²SCAN", "starting_structure": "a calculated one from the Alexandria database"}, "ground_state": {"method": "r²SCAN", "program": "dft", "energy_above_hull_meV_per_atom": 15, "magnetic_order": "none"}, "notes_on_the_results": {"notes": ["The plasma frequency is 3.54 eV in the ab plane and 3.60 along c, with a root mean square of 3.56. On their own k-mesh, these sums have 0.56 states per eV and atom at the Fermi level.", "The resistivity times λ is 17.2 × 10⁻¹⁶ Ω m² in the ab plane and 14.5 along c, with a harmonic mean of 16.2."]}, "run_times": {"this_property": ["r²SCAN single point with band energies (13 atoms, 256 k-points, bands at 46 k-points): 27 s on 4 vCPUs (AMD EPYC).", "r²SCAN single point with band energies, 7 runs (13 atoms, 256 k-points): from 14 s (bands at 120 k-points) to 30 s (bands at 320 k-points) on 16 vCPUs (AMD EPYC), summing to 2.6 min.", "BoltzTraP2, band interpolation and Boltzmann transport, 4 runs (13 atoms): from 5 s (9 bands, 46 irreducible k-points) to 13 s (10 bands, 714 irreducible k-points) on 4 vCPUs (Intel Xeon), summing to 31 s.", "Together these used 45 vCPU-minutes."]}}